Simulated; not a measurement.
{"formula": "Y3Ni7Ge4", "space_group": "C2/m", "property": "optical response and colour of a metal", "method": {"name": "r²SCAN", "program": "dft", "known_error": "In our tests on 21 metals, its reflectance near 633 nm missed the measured one by 4 percentage points in the median, but by 19 to 28 in copper, TiN and AuAl₂, and in an earlier test by 38 in VN."}, "notes": ["The spectrum is that of independent particles, without local fields or spin–orbit coupling. The free electrons' damping isn't calculated, but taken as 0.1 eV. The transitions between bands are smeared by 0.1 eV, and their lifetimes, which would smooth peaks and dips, are left out.", "A reflectance is a flat surface's at normal incidence, and the colour is that of its mirror reflection in daylight. They and ε are means over polarisations. The film is free-standing and has that mean ε, and the sunlight is AM1.5G. The sphere is far smaller than the wavelength, and a value for a range is a mean over photon energy.", "The lowest plasmon is taken as the first energy at which ε₁ rises through zero with an ε₂ under 2, or under 5 if that zero is sharp. The strongest peak of energy loss can lie far higher. Over 8 eV ε₁ often grazes zero, so the plasmon can be many eV wide, and another zero could have counted. Its energy hasn't been tested against measurement."], "structure": {"cell": {"a": 14.943, "b": 3.987, "c": 8.794, "beta": 125.99}, "sites": [["Y", "2a", 0, 0, 0], ["Y", "4i", 0.3193, 0, 0.3107], ["Ni", "2c", 0, 0, 0.5], ["Ni", "4i", 0.128, 0, 0.8577], ["Ni", "4i", 0.315, 0, 0.6683], ["Ni", "4i", 0.4989, 0, 0.7181], ["Ge", "4i", 0.119, 0, 0.3995], ["Ge", "4i", 0.3318, 0, 0.9675]], "relaxed_in": "r²SCAN", "starting_structure": "a calculated one from the Alexandria database"}, "values": {"unscreened_plasma_energy_of_free_electrons_eV": 2.91, "least_unscreened_plasma_energy_over_polarisations_eV": 2.33, "polarisation_of_plasmon_and_onset": "in the direction in which the crystal conducts best", "lowest_plasmon_eV": 16.29, "interband_onset_eV": null, "reflectance_percent": {"450 nm": 48, "550 nm": 53, "633 nm": 54, "650 nm": 55}, "permittivity_at_633_nm": {"ε1": -2.0, "ε2": 18}, "interband_ε2": {"0.5 eV": 82, "0.75 eV": 47, "1 eV": 35, "1.25 eV": 28, "1.5 eV": 22, "2 eV": 18, "3 eV": 11, "5 eV": 8.3}, "plasmonic_quality_−ε1/ε2_at_633_nm": 0.11, "colour_CIELAB": {"L*": 78, "a*": 0, "b*": 4, "C*": 4}, "sunlight_absorbed_by_an_opaque_piece_percent": 42, "daylight_through_a_10_nm_film_percent": 28, "width_of_hyperbolic_range_eV": 0.0, "absorption_of_a_small_sphere_in_water_um2_per_um3": {"400 to 700 nm": 19, "700 to 1350 nm": 5.8}, "mean_interband_ε2_from_800_to_2500_nm": 39}, "ground_state": {"method": "r²SCAN", "program": "dft", "energy_above_hull_meV_per_atom": 43, "magnetic_order": "none"}, "notes_on_the_results": {"notes": ["The free electrons' plasma energy is 2.91 eV (3.5 along b, 2.7 at 18° from c and 2.3 at 18° from a). The plasmon is given for light polarised in the direction in which the crystal conducts best. That polarisation's ε₁ first rises through zero at 3.82 eV, but with an ε₂ of 7.2 that is too damped to count as a plasmon. The lowest zero that is sharp, or has little loss, is the plasmon at 16.29 eV.", "For light polarised in the direction in which the crystal conducts best, the ε₂ of the transitions between bands is already over 1 at 0.3 eV, the lowest energy that is looked at, so no onset is given. A clear window, in which it stays under 1 just above the plasmon, is looked for only where the plasmon lies under 5 eV.", "At 633 nm, by axis, ε is −3.6 + 18i at 9° from c, −3.2 + 19i along b and 0.82 + 17i nearly perpendicular to the bc plane. Depending on the polarisation, the reflectance runs from 50 to 56%, a contrast of 6 points.", "The absorption of a small sphere of it in water has no strong, clear peak between 0.5 and 5 eV, but rises to 50 μm² per μm³ by 5 eV. The sphere's plasmon needs ε₁ near −3.5 and a small ε₂.", "From 5.10 eV to 6.88 eV, ε₁ is negative for one polarisation and positive for another, and that is the widest of several such stretches. But to count as hyperbolic it has to be larger in size than ε₂ in both, and no such range is 0.05 eV wide. Within that stretch it comes nearest at 6.66 eV, where ε is −0.64 + 6.8i at 23° from a and 0.65 + 6.8i at 59° from c."]}, "run_times": {"this_property": ["r²SCAN single point with independent-particle optics (14 atoms, 288 k-points, 225 bands, k·p interpolation between the k-points): 85 s on 16 vCPUs (AMD EPYC)."]}}